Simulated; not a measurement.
{"formula": "Cd3ZnS4", "space_group": "P-43m", "property": "surface energy and band edges", "of": {"face": "(2 1 1)", "terminations": ["half a plane of Cd2S2, with S at 1.02 Å beneath it as cut", "half a plane of Cd2S2, with CdZnS at 1.21 Å beneath it as cut"]}, "method": {"name": "r²SCAN on a slab", "program": "dft"}, "notes": ["The cut leaves half of one plane on each side, and a face that ends in a whole plane can have very different values.", "The cut breaks 7.4 Cd–S (2.54 Å) and 2.5 Zn–S (2.36 Å) bonds per nm², for the two new faces together.", "The slab's two sides differ, so its energy and stress are their means, and any pair of numbers is in the order of the terminations.", "The slab is bare and stoichiometric. A learned potential (PET-OMat) chose its cut.", "The remaining notes are on the crystal's structure and ground state.", "The gap in r²SCAN is typically 20 to 30% too narrow, by our tests."], "caution": "Some of these results are doubtful; see the notes after them.", "structure": {"cell": {"a": 5.753}, "sites": [["Cd", "3c", 0, 0.5, 0.5], ["Zn", "1a", 0, 0, 0], ["S", "4e", 0.2365, 0.2365, 0.2365]], "relaxed_in": "r²SCAN", "starting_structure": "a calculated one from the Materials Project", "slab": {"atoms": 64, "thickness_A": 18.8, "surface_cell": {"a": 8.14, "b": 9.96, "gamma": 90.0}}}, "values": {"mean_surface_energy_J_per_m2": null, "ionisation_energy_eV": null, "electron_affinity_eV": null}, "ground_state": {"method": "r²SCAN", "program": "dft", "energy_above_hull_meV_per_atom": 13, "magnetic_order": "none"}, "notes_on_the_results": {"notes": ["As cut, the slab has an electric field inside, from a polar cut or from charge that passes between its sides, and it wasn't relaxed. Another termination of this face needn't have one. Such a field tilts a slab's levels, and makes its energy depend on its thickness. So its figures are unreliable, and none is given as a value."], "on_the_method": {"known_error": "None applies, since it gives no value."}}, "run_times": {"this_property": ["The learned potential PET-OMat, first guess at the structure, which DFT may not use (8 atoms): 10 s on 4 vCPUs (Intel Xeon).", "The learned potential PET-OMat, screening and relaxations of candidate slabs, 4 runs (at most 128 atoms): from 37 s (1 face) to 4.2 min (9 faces) on 16 vCPUs, summing to 8.0 min.", "r²SCAN single point, 13 runs: from 13 s (16 atoms, 66 k-points) to 5.0 min (96 atoms, 21 k-points, cell with vacuum) on 16 vCPUs (AMD EPYC), summing to 27 min.", "r²SCAN single point, 10 runs: from 9 s (8 atoms, 72 k-points) to 78 s (8 atoms, 1,176 k-points) on 4 vCPUs, summing to 5.2 min.", "r²SCAN relaxation in a fixed cell, 2 runs (24 atoms, cell with vacuum, 4 steps): 24 s (6 k-points) and 43 s (9 k-points) on 4 vCPUs (Intel Xeon).", "r²SCAN relaxation in a fixed cell, 2 runs (cell with vacuum): 13 s (32 atoms, 9 k-points, 2 steps) and 21 s (40 atoms, 6 k-points, 4 steps) on 16 vCPUs (AMD EPYC).", "r²SCAN single point with band energies, 2 runs (cell with vacuum): 28 s (32 atoms, 16 k-points, bands at 20 k-points) and 50 s (40 atoms, 12 k-points, bands at 22 k-points) on 16 vCPUs (AMD EPYC).", "r²SCAN single point with band energies (8 atoms, 54 k-points, bands at 1 k-point): 6 s on 4 vCPUs (AMD EPYC).", "HSE06 single point, 3 runs: from 9 s (8 atoms, 54 k-points) to 53 s (24 atoms, 6 k-points, cell with vacuum) on 16 vCPUs (AMD EPYC), summing to 1.7 min.", "Together these used 11 vCPU-hours.", "These runs were for 6 cuts of its faces together."]}}